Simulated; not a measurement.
{"formula": "CdZn3O4", "space_group": "Pmn2_1", "property": "Seebeck coefficient against doping and temperature", "of": {"carriers": "electrons"}, "method": {"name": "Boltzmann equation at a constant relaxation time, on r²SCAN's bands with spin–orbit coupling", "program": "The DFT code and BoltzTraP2 26.3.1", "known_error": "In our tests on 18 doped crystals with gaps under 1 eV in r²SCAN, it missed 76 measured coefficients by 24 μV/K in the median, and nine in ten by under 100."}, "notes": ["BoltzTraP2 interpolated the bands from 108 k-points that symmetry leaves distinct, and misses further points near the edges by about 1 meV.", "Each mass is that of one parabolic band with as many electrons and the same conductivity or Seebeck coefficient. Those are of the electrons alone, and count the undoped crystal's own among them.", "The values without an axis are for grains of all orientations side by side.", "While one sign of carrier conducts, the coefficient depends on how the relaxation time changes with energy, and not on its length. The second set of values has scattering in proportion to the density of states, which in doped crystals missed measurements by more, nearly always falling short, and sometimes had the wrong sign.", "The highest power factor is sought among the dopings of 10¹⁷ to 10²¹ per cm³ that give the coefficient the carriers' own sign, and leave the Fermi level within 0.5 eV of the gap.", "Doping only moves the Fermi level in the static crystal's bands, which is crude at 10²¹ per cm³. Phonon drag and polarons are left out, and whether the crystal can be so doped or so heated isn't calculated.", "The remaining notes are on the crystal's structure and ground state.", "The gap of an oxide of Zn, Cd, In or tetravalent Sn in r²SCAN is often half the real one."], "caution": "Some of these results are doubtful; see the notes after them.", "structure": {"cell": {"a": 6.657, "b": 5.757, "c": 5.338}, "sites": [["Cd", "2a", 0, 0.1637, 0], ["Zn", "2a", 0, 0.8226, 0.4986], ["Zn", "4b", 0.2486, 0.3361, 0.5005], ["O", "2a", 0, 0.1585, 0.583], ["O", "2a", 0, 0.8025, 0.129], ["O", "4b", 0.2325, 0.6545, 0.6319]], "relaxed_in": "r²SCAN", "starting_structure": "a calculated one from the Alexandria database"}, "values": {"net_doping_per_cm3": [1e+18, 1e+19, 1e+20, 1e+21], "seebeck_coefficient_microvolt_per_K": {"300 K": [-258, -98, -29, null], "600 K": [-351, -170, -57, null], "900 K": [-371, -222, -85, null]}, "seebeck_coefficient_with_scattering_by_density_of_states_microvolt_per_K": {"300 K": [-204, -58, -9, null], "600 K": [-291, -115, -20, null], "900 K": [-327, -158, -34, null]}, "seebeck_coefficient_by_axis_microvolt_per_K": {"a": {"300 K": [-257, -98, -28, null], "600 K": [-351, -170, -57, null], "900 K": [-370, -221, -84, null]}, "b": {"300 K": [-257, -98, -28, null], "600 K": [-351, -170, -57, null], "900 K": [-370, -221, -84, null]}, "c": {"300 K": [-258, -99, -29, null], "600 K": [-352, -171, -58, null], "900 K": [-374, -223, -85, null]}}, "conductivity_over_relaxation_time_1e18_per_ohm_m_s": {"300 K": [0.17, 1.5, 11, null], "600 K": [0.15, 1.4, 11, null], "900 K": [0.17, 1.3, 10, null]}, "conductivity_over_relaxation_time_by_axis_1e18_per_ohm_m_s": {"a": {"300 K": [0.17, 1.5, 11, null], "600 K": [0.15, 1.4, 11, null], "900 K": [0.17, 1.3, 10, null]}, "b": {"300 K": [0.17, 1.5, 11, null], "600 K": [0.15, 1.4, 10, null], "900 K": [0.17, 1.3, 10, null]}, "c": {"300 K": [0.16, 1.5, 11, null], "600 K": [0.15, 1.4, 11, null], "900 K": [0.17, 1.3, 10, null]}}, "undoped_seebeck_coefficient_microvolt_per_K": {"600 K": -542, "900 K": -355}, "undoped_seebeck_coefficient_with_scattering_by_density_of_states_microvolt_per_K": {"600 K": -618, "900 K": -397}, "undoped_seebeck_coefficient_by_axis_microvolt_per_K": {"a": {"600 K": -532, "900 K": -351}, "b": {"600 K": -532, "900 K": -349}, "c": {"600 K": -564, "900 K": -366}}, "undoped_conductivity_over_relaxation_time_1e18_per_ohm_m_s": {"600 K": 0.0035, "900 K": 0.08}, "undoped_conductivity_over_relaxation_time_by_axis_1e18_per_ohm_m_s": {"a": {"600 K": 0.0036, "900 K": 0.081}, "b": {"600 K": 0.0035, "900 K": 0.08}, "c": {"600 K": 0.0034, "900 K": 0.078}}, "undoped_carriers_of_each_sign_per_cm3": {"600 K": 2.1e+16, "900 K": 5.3e+17}, "fermi_level_above_the_conduction_band_bottom_eV": {"300 K": [-0.01, 0.1, 0.38, null], "600 K": [-0.08, 0.07, 0.37, null], "900 K": [-0.16, 0.03, 0.35, null]}, "conductivity_mass_in_electron_masses": {"300 K": [0.17, 0.19, 0.26, null], "600 K": [0.19, 0.2, 0.27, null], "900 K": [0.21, 0.22, 0.27, null]}, "seebeck_mass_in_electron_masses": {"300 K": [0.16, 0.16, 0.21, null], "600 K": [0.16, 0.17, 0.21, null], "900 K": [0.17, 0.18, 0.21, null]}, "highest_power_factor_over_relaxation_time_1e10_W_per_m_K2_s": {"300 K": 1.5, "600 K": 4.2, "900 K": 7.8}, "doping_at_that_power_factor_per_cm3": {"300 K": 6e+18, "600 K": 2e+19, "900 K": 4e+19}, "seebeck_coefficient_at_that_power_factor_microvolt_per_K": {"300 K": -131, "600 K": -133, "900 K": -129}, "gap_of_these_bands_eV": 0.77}, "ground_state": {"method": "r²SCAN", "program": "dft", "energy_above_hull_meV_per_atom": 25, "magnetic_order": "none"}, "notes_on_the_results": {"notes": ["The undoped crystal's own electrons and holes change the coefficient by 10 μV/K or more up to 10¹⁸ per cm³ at 900 K, and the second set's often at heavier doping and lower temperature too. Those values hang on the gap, and on giving electrons and holes the same relaxation time. r²SCAN usually makes a gap too narrow. HSE06 gives these bands a gap of 1.98 eV.", "The bands have a gap of 0.77 eV, against a gap of 0.79 eV without spin–orbit coupling.", "Within 0.3 eV of their bottom, the conduction bands have minima at Γ (one valley).", "The undoped values hang on the gap, and the coefficient above all on the assumption that electrons and holes have the same relaxation time. At 600 K they hold only for a perfect crystal, since a real one's defects can outnumber so few carriers. At 300 K the gap is too wide for the sums to give them.", "A null Seebeck coefficient at one doping is where the Fermi level would lie over 0.5 eV beyond the gap, which wasn't calculated.", "The remaining notes are on the crystal's structure and ground state.", "Learned potentials relaxed some other structures of this formula and put them higher, and DFT didn't calculate them, so one may still be lower."]}, "run_times": {"this_property": ["r²SCAN+SOC single point with band energies, 4 runs (16 atoms, 96 k-points): from 27 s (bands at 4 k-points) to 45 s (bands at 50 k-points) on 16 vCPUs (AMD EPYC), summing to 2.5 min.", "BoltzTraP2, band interpolation and Boltzmann transport (16 atoms, 20 bands, 108 irreducible k-points): 18 s on 4 vCPUs (AMD EPYC).", "BoltzTraP2, band interpolation and search for valleys (16 atoms, 20 bands, 108 irreducible k-points): 11 s on 4 vCPUs (AMD EPYC).", "Together these used 42 vCPU-minutes."]}}